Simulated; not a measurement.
{"formula": "Sr6P2ON", "space_group": "C2/m", "property": "optical response and colour of a metal", "method": {"name": "r²SCAN+rVV10", "program": "dft", "known_error": "In our tests on 21 metals, its reflectance near 633 nm missed the measured one by 4 percentage points in the median, but by 19 to 28 in copper, TiN and AuAl₂, and in an earlier test by 38 in VN."}, "notes": ["The spectrum is that of independent particles, without local fields or spin–orbit coupling. The free electrons' damping isn't calculated, but taken as 0.1 eV. The transitions between bands are smeared by 0.1 eV, and their lifetimes, which would smooth peaks and dips, are left out.", "A reflectance is a flat surface's at normal incidence, and the colour is that of its mirror reflection in daylight. They and ε are means over polarisations. The film is free-standing and has that mean ε, and the sunlight is AM1.5G. The sphere is far smaller than the wavelength, and a value for a range is a mean over photon energy.", "The lowest plasmon is taken as the first energy at which ε₁ rises through zero with an ε₂ under 2, or under 5 if that zero is sharp. The strongest peak of energy loss can lie far higher."], "structure": {"cell": {"a": 12.19, "b": 7.04, "c": 7.07, "beta": 125.34}, "sites": [["Sr", "4i", 0.2515, 0, 0.3288], ["Sr", "8j", 0.0417, 0.2511, 0.7899], ["P", "4i", 0.2508, 0, 0.7606], ["O", "2a", 0, 0, 0], ["N", "2d", 0, 0.5, 0.5]], "relaxed_in": "r²SCAN+rVV10", "starting_structure": "a calculated one from the Alexandria database"}, "values": {"unscreened_plasma_energy_of_free_electrons_eV": 2.62, "least_unscreened_plasma_energy_over_polarisations_eV": 2.5, "polarisation_of_plasmon_and_onset": "none, as they are those of the mean ε", "lowest_plasmon_eV": 1.28, "interband_onset_eV": null, "width_of_clear_window_above_plasmon_eV": 0.0, "reflectance_percent": {"450 nm": 26, "550 nm": 18, "633 nm": 13, "650 nm": 12}, "permittivity_at_633_nm": {"ε1": 4.4, "ε2": 0.41}, "interband_ε2": {"0.5 eV": 8.2, "0.75 eV": 5.5, "1 eV": 3.5, "1.25 eV": 1.2, "1.5 eV": 0.63, "2 eV": 0.24, "3 eV": 3.3, "5 eV": 5.4}, "colour_CIELAB": {"L*": 49, "a*": -1, "b*": -15, "C*": 15}, "sunlight_absorbed_by_an_opaque_piece_percent": 74, "daylight_through_a_10_nm_film_percent": 89, "width_of_hyperbolic_range_eV": 0.0, "absorption_of_a_small_sphere_in_water_um2_per_um3": {"400 to 700 nm": 2.0, "700 to 1350 nm": 14}, "mean_interband_ε2_from_800_to_2500_nm": 3.5}, "ground_state": {"method": "r²SCAN+rVV10", "program": "dft", "energy_above_hull_meV_per_atom": 107, "magnetic_order": "none"}, "notes_on_the_results": {"notes": ["The free electrons' plasma energy is 2.62 eV (2.7 along b, 2.6 nearly perpendicular to the bc plane and 2.5 at 7° from c). With the transitions between bands, the lowest plasmon lies at 1.28 eV, where the mean ε₁ rises through zero and ε₂, with the free electrons' part, is 1.4.", "Up to 8 eV, the mean ε₂ of the transitions between bands has a local peak of 12 at 3.9 eV. It is already over 1 at 0.3 eV, the lowest energy that is looked at, so no onset is given. But it falls under 1 higher up. Counting only energies below 5 eV, it stays there longest from 1.29 eV, and that stretch ends at 2.76 eV. It is over 1 at the plasmon, so no clear window, in which it would stay under 1, opens there.", "Between 0.5 and 5 eV, a small sphere of it in water absorbs with its most prominent peak at 1.13 eV, where its cross-section for each volume is 35 μm² per μm³ and ε is −2.7 + 2.4i for the polarisation that absorbs most. By 5 eV that cross-section has risen further, to 88. The sphere's plasmon needs ε₁ near −3.5 and a small ε₂.", "From 7.06 eV to 8 eV, the highest that is looked at, ε₁ is negative for one polarisation and positive for another, and that is the widest of several such stretches. But to count as hyperbolic it has to be larger in size than ε₂ in both, and no such range is 0.05 eV wide. Within that stretch it comes nearest at 7.93 eV, where ε is −0.28 + 2.3i along b and 0.28 + 2.3i nearly perpendicular to the bc plane."]}, "run_times": {"this_property": ["r²SCAN+rVV10 single point with independent-particle optics (10 atoms, 6×6×6 k-mesh, 142 bands, k·p interpolation between the k-points): 47 s on 16 vCPUs (Intel Xeon)."]}}